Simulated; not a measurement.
{"formula": "NiCu2Au2", "space_group": "C2/m", "property": "plasma frequency and Fermi velocity", "method": {"name": "r²SCAN", "program": "The DFT code and BoltzTraP2 26.3.1", "known_error": "In our tests on 28 metals, its plasma frequencies missed the measured ones by 13% in the median and were mostly too high, most of all in the magnets Fe and FeSn, at 1.7 and 2.6 times the measured."}, "notes": ["BoltzTraP2 interpolated the bands from 5905 irreducible k-points. The sums over the Fermi surface are at 300 K, without spin–orbit coupling. The plasma frequency is Drude's, unscreened. All electrons are taken to have one mean free path λ, which isn't calculated. Correlations that make electrons heavier are left out."], "values": {"plasma_frequency_eV": 6.28, "rms_fermi_velocity_1e5_m_per_s": 6.92, "resistivity_times_mean_free_path_1e-16_ohm_m2": 8.89, "lowest_plasma_frequency_eV": 6.18, "highest_plasma_frequency_eV": 6.35, "resistivity_times_mean_free_path_along_best_axis_1e-16_ohm_m2": 8.46, "resistivity_times_mean_free_path_along_worst_axis_1e-16_ohm_m2": 9.19}, "structure": {"cell": {"a": 8.327, "b": 3.82, "c": 5.897, "beta": 132.88}, "sites": [["Ni", "2a", 0, 0, 0], ["Cu", "4i", 0.1982, 0, 0.591], ["Au", "4i", 0.4083, 0, 0.1987]], "relaxed_in": "r²SCAN", "starting_structure": "a calculated one from the Alexandria database"}, "ground_state": {"method": "r²SCAN", "program": "dft", "energy_above_hull_meV_per_atom": 75, "magnetic_order": "none"}, "notes_on_the_results": {"notes": ["The plasma frequency is 6.35 eV at 20° from the normal to the ab plane, 6.31 at 20° from a and 6.18 along b, with a root mean square of 6.28. On their own k-mesh, these sums have 0.43 states per eV and atom at the Fermi level.", "The resistivity times λ is 8.46 × 10⁻¹⁶ Ω m² at 12° from a, 9.05 along b and 9.19 at 12° from the normal to the ab plane, with a harmonic mean of 8.89."]}, "run_times": {"this_property": ["r²SCAN single point with band energies, 4 runs (5 atoms, 640 k-points): from 25 s (bands at 296 k-points) to 28 s (bands at 320 k-points) on 4 vCPUs (AMD EPYC), summing to 1.8 min.", "r²SCAN single point with band energies, 7 runs (5 atoms, 640 k-points): from 8 s (bands at 814 k-points) to 15 s (bands at 1,477 k-points) on 16 vCPUs (AMD EPYC), summing to 86 s.", "BoltzTraP2, band interpolation and Boltzmann transport, 3 runs (5 atoms, 5 bands): from 11 s (296 irreducible k-points) to 36 s (2,295 irreducible k-points) on 4 vCPUs (AMD EPYC), summing to 61 s.", "BoltzTraP2, band interpolation and Boltzmann transport (5 atoms, 5 bands, 5,905 irreducible k-points): 1.9 min on 32 vCPUs (AMD EPYC).", "Together these used 94 vCPU-minutes."]}}